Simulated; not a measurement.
{"formula": "HfZrPt2Sn2", "space_group": "Pm", "property": "electric field gradients and quadrupole couplings", "method": {"name": "r²SCAN", "program": "dft", "known_error": "In our tests on 74 crystals, 83 quadrupole couplings of various elements lay typically 10% from the measured ones, and within 25% four times in five, though small ones can be far off."}, "notes": ["The gradients are for atoms at rest. Vzz is the tensor's principal value of largest size. A coupling is the size of eQVzz/h, for the isotope's tabulated quadrupole moment Q (Stone, IAEA, INDC(NDS)-0833, 2021). A site's number counts its element's sites in the structure's order.", "Spin–orbit coupling is left out, which can move the gradients at and beside Hf, Pt and Sn. In our tests it moved some heavy elements' by next to nothing, and Bi's in Bi₂Se₃ by over half.", "The remaining notes are on the crystal's structure and ground state.", "In an intermetallic compound, boride, carbide or silicide of a transition metal, the gap in r²SCAN can be too wide as well as too narrow.", "With spin–orbit coupling a gap in r²SCAN is usually too narrow, so it needn't be nearer the real one than the gap without."], "caution": "Some of these results are doubtful; see the notes after them.", "values": {"sites": {"Hf1": {"Vzz_1e21_V_per_m2": 0.34, "asymmetry": 0.7, "Vzz_axis": "at 49° to its shortest bond (to Pt)", "isotope": "177Hf", "quadrupole_coupling_size_MHz": 27.8, "highest_NQR_line_MHz": 5.65}, "Hf2": {"Vzz_1e21_V_per_m2": 0.53, "asymmetry": 0.08, "Vzz_axis": "at 40° to its shortest bond (to Pt)", "isotope": "177Hf", "quadrupole_coupling_size_MHz": 43.6, "highest_NQR_line_MHz": 9.33}, "Hf3": {"Vzz_1e21_V_per_m2": 0.49, "asymmetry": 0.24, "Vzz_axis": "at 51° to its shortest bond (to Pt)", "isotope": "177Hf", "quadrupole_coupling_size_MHz": 39.6, "highest_NQR_line_MHz": 8.43}, "Hf4": {"Vzz_1e21_V_per_m2": -0.27, "asymmetry": 0.15, "Vzz_axis": "at 60° to its shortest bond (to Pt)", "isotope": "177Hf", "quadrupole_coupling_size_MHz": 22.0, "highest_NQR_line_MHz": 4.71}, "Zr1": {"Vzz_1e21_V_per_m2": -0.18, "asymmetry": 0.67, "isotope": "91Zr", "quadrupole_coupling_size_MHz": 0.766, "highest_NQR_line_MHz": 0.214}, "Zr2": {"Vzz_1e21_V_per_m2": -0.148, "asymmetry": 0.49, "isotope": "91Zr", "quadrupole_coupling_size_MHz": 0.629, "highest_NQR_line_MHz": 0.181}, "Zr3": {"Vzz_1e21_V_per_m2": -0.191, "asymmetry": 0.9, "isotope": "91Zr", "quadrupole_coupling_size_MHz": 0.812, "highest_NQR_line_MHz": 0.218}, "Zr4": {"Vzz_1e21_V_per_m2": -0.2, "asymmetry": 0.5, "isotope": "91Zr", "quadrupole_coupling_size_MHz": 0.872, "highest_NQR_line_MHz": 0.25}, "Pt1": {"Vzz_1e21_V_per_m2": null}, "Pt2": {"Vzz_1e21_V_per_m2": null}, "Pt3": {"Vzz_1e21_V_per_m2": null}, "Pt4": {"Vzz_1e21_V_per_m2": null}, "Pt5": {"Vzz_1e21_V_per_m2": null}, "Pt6": {"Vzz_1e21_V_per_m2": null}, "Pt7": {"Vzz_1e21_V_per_m2": null}, "Pt8": {"Vzz_1e21_V_per_m2": null}, "Sn1": {"Vzz_1e21_V_per_m2": 1.41, "asymmetry": 0.07}, "Sn2": {"Vzz_1e21_V_per_m2": 1.07, "asymmetry": 0.34}, "Sn3": {"Vzz_1e21_V_per_m2": -0.85, "asymmetry": 0.76}, "Sn4": {"Vzz_1e21_V_per_m2": -0.91, "asymmetry": 0.19}, "Sn5": {"Vzz_1e21_V_per_m2": -0.95, "asymmetry": 0.01}, "Sn6": {"Vzz_1e21_V_per_m2": 0.73, "asymmetry": 0.89}, "Sn7": {"Vzz_1e21_V_per_m2": -1.04, "asymmetry": 0.46}, "Sn8": {"Vzz_1e21_V_per_m2": -1.41, "asymmetry": 0.01}}}, "structure": {"cell": {"a": 8.996, "b": 4.498, "c": 13.496, "beta": 109.47}, "sites": [["Hf", "1a", 0, 0, 0], ["Hf", "1a", 0.2499, 0, 0.5004], ["Hf", "1a", 0.4998, 0, 0.0001], ["Hf", "1b", 0.1252, 0.5, 0.7504], ["Zr", "1a", 0.7502, 0, 0.5005], ["Zr", "1b", 0.3748, 0.5, 0.2502], ["Zr", "1b", 0.6251, 0.5, 0.7505], ["Zr", "1b", 0.875, 0.5, 0.2501], ["Pt", "1a", 0.1877, 0, 0.8752], ["Pt", "1a", 0.4363, 0, 0.376], ["Pt", "1a", 0.688, 0, 0.8766], ["Pt", "1a", 0.9393, 0, 0.3758], ["Pt", "1b", 0.0619, 0.5, 0.1236], ["Pt", "1b", 0.3109, 0.5, 0.6249], ["Pt", "1b", 0.5615, 0.5, 0.1238], ["Pt", "1b", 0.8146, 0.5, 0.6264], ["Sn", "1a", 0.1247, 0, 0.2496], ["Sn", "1a", 0.3747, 0, 0.7503], ["Sn", "1a", 0.6248, 0, 0.25], ["Sn", "1a", 0.8758, 0, 0.7511], ["Sn", "1b", 0.0005, 0.5, 0.5005], ["Sn", "1b", 0.2497, 0.5, 0.9995], ["Sn", "1b", 0.4999, 0.5, 0.5009], ["Sn", "1b", 0.7499, 0.5, 0.0002]], "relaxed_in": "r²SCAN", "starting_structure": "a calculated one from the Open Quantum Materials Database"}, "ground_state": {"method": "r²SCAN", "program": "dft", "energy_above_hull_meV_per_atom": 0, "magnetic_order": "none"}, "notes_on_the_results": {"notes": ["In 10²¹ V/m², Vzz comes out as +0.24 (asymmetry 0.57) at Pt1, +0.5 (asymmetry 0.52) at Pt2, +0.65 (asymmetry 0.62) at Pt3, +0.59 (asymmetry 0.86) at Pt4, −0.64 (asymmetry 0.86) at Pt5, −0.39 (asymmetry 0.28) at Pt6, +0.77 (asymmetry 0.94) at Pt7 and +0.38 (asymmetry 0.36) at Pt8. That isn't given as a value, since it's what is left of large parts that cancel, on which our codes have disagreed.", "Where the asymmetry is near 1, Vzz's sign and axis say little.", "The remaining notes are on the crystal's structure and ground state.", "The ground state's band edges weren't searched for again with spin–orbit coupling, so its gap with that may be too wide."]}, "run_times": {"this_property": ["r²SCAN single point with electric field gradients (24 atoms, 72 k-points): 38 s on 16 vCPUs (AMD EPYC)."]}}